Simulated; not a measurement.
{"formula": "RbPaS2", "space_group": "R-3m", "property": "magnetic ground state among collinear orders", "method": {"name": "r²SCAN+rVV10", "program": "dft", "known_error": "On compounds of Ce, Yb and the actinides in our tests, it told rightly whether a magnet has a net moment or is an antiferromagnet in 29 of 41, and gave moments to 30 of 43 that have no magnetic order. Its competing phases and elements may have used any of our builds. Put on one zero, their energies agreed within 0.13 meV per atom in nine of ten, but about one magnetic run in fifty ended in another state."}, "notes": ["The moments are spins alone, and a site's is that within a sphere whose radius is about 0.4 of its atom's shortest bond.", "The values with spin–orbit coupling rest on a further run, with no atom moved and the spins started along c. All the others leave it out.", "Few compounds of Pa have been made, so a missing competing phase is likelier than usual.", "A partly filled 5f shell has several states in r²SCAN, and a calculation can end in one that is up to 0.1 eV per atom above the lowest, with another gap and another ranking of the magnetic orders.", "The moments on protactinium are the spins alone, without the orbital moment, which opposes the spin and is usually as large or larger. The real moments on protactinium, and their order, may be quite different, or they may vanish.", "r²SCAN puts the filled 5f levels of protactinium too high and the empty ones too low, which can close a gap.", "r²SCAN+rVV10 can give a metal moments that are too large, or that the real one lacks, and can choose the wrong order."], "caution": "Some of these results are doubtful; see the notes after them.", "values": {"magnetic_order": "antiferromagnetic", "kind_of_order_is_decided_in_this_method": true, "net_moment_μB_per_formula_unit": 0.0, "site_moments_μB": {"Pa": [1.24, -1.24]}, "with_spin_orbit": {"sizes_of_spin_moments_μB": {"Pa": 1.15}}, "without_it_on_the_same_k_points": {"sizes_of_spin_moments_μB": {"Pa": 1.24}}, "list_of_orders": [{"order": "the ground state's order (spins opposed in none of the Pa–Pa pairs at 3.99 Å and all at 8.13 Å)", "energy_meV_per_magnetic_atom": -4.2}, {"order": "parallel spins", "energy_meV_per_magnetic_atom": 0}, {"order": "spins opposed in half of the Pa–Pa pairs at 3.99 Å and half at 8.13 Å (1.0 μB on Pa)", "energy_meV_per_magnetic_atom": 86}, {"order": "spins opposed in all of the Pa–Pa pairs at 3.99 Å and all at 8.13 Å", "energy_meV_per_magnetic_atom": 99}]}, "structure": {"cell": {"a": 4.009, "c": 23.403}, "sites": [["Rb", "3a", 0, 0, 0], ["Pa", "3b", 0, 0, 0.5], ["S", "6c", 0, 0, 0.2341]], "relaxed_in": "r²SCAN+rVV10", "starting_structure": "a calculated one from the Open Quantum Materials Database"}, "ground_state": {"method": "r²SCAN+rVV10", "program": "dft", "energy_above_hull_meV_per_atom": 55}, "notes_on_the_results": {"notes": ["By their coarse meshes of k-points, the list's energies can be several meV off.", "Spins are parallel out to 8.02 Å, and opposed in all of the Pa–Pa pairs at 8.14 Å and in all at 9.07 Å. The spins form alternating (001) layers, 7.8 Å apart.", "This is the lowest state found from 17 collinear starts. The list's distances and energies, per Pa, are from rougher runs with fewer k-points, on one structure close to the final one. With the two compared states relaxed and with the full k-points, this state lies 4.3 meV per Pa below parallel spins. The list leaves out further states, from +100 up.", "The starting structure's symmetry leaves electrons in a partly filled degenerate level, so strains that split it were tried too, and led to this state. Parallel spins weren't found with the same distortion, so the small difference between the two may hold more than a coupling of the spins.", "Spin–orbit coupling, which the search of orders leaves out, splits an f shell's levels by itself, so the real crystal may gain nothing by distorting.", "A distortion to a lower symmetry strains the crystal by up to 1.2%, which is averaged out in the structure that is given.", "Spin–orbit coupling takes the ground state's density of states at the Fermi level from 0.53 to 0.70 per eV per atom. So large a change may come from a sharp peak, and is then unreliable."]}}